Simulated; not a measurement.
{"formula": "Y3Te2", "space_group": "R-3m", "property": "relaxed structure and formation energy", "method": {"name": "r²SCAN+rVV10", "program": "dft", "known_error": "On compounds with a large volume per atom in our tests, it missed measured formation enthalpies by 0.06 eV per atom and volumes by 1.7% on average. Its competing phases and elements may have used any of our builds. Put on one zero, their energies agreed within 0.13 meV per atom in nine of ten, but about one magnetic run in fifty ended in another state."}, "notes": ["A learned potential took the relaxation's first steps, and DFT finished it. No distortion of lower symmetry was looked for, except any that an order of spins or orbitals brings, so the crystal may be unstable against one.", "The values with spin–orbit coupling rest on a further run, with no atom moved and the spins started along c. All the others leave it out.", "The hull is built from a list of measured and predicted phases of these elements, in the same method. Most of those were relaxed by a learned potential and then loosely by DFT, which in a few left the potential's cell as it was.", "In our tests the cohesive energies of 22 transition metals missed by 0.4 eV per atom on average, and a compound carries its elements' errors in proportion.", "The states at the Fermi level are averaged over about 0.1 eV.", "A label such as Y1 counts that element's sites, in the structure's order.", "The formation energy is relative to hcp Y (ferromagnetic in r²SCAN+rVV10, unlike the real metal; the moments lower that metal by about 40 meV per Y atom) and trigonal Te."], "caution": "Some of these results are doubtful; see the notes after them.", "values": {"formation_energy_eV_per_atom": -1.207, "energy_above_hull_meV_per_atom": 74, "cohesive_energy_eV_per_atom": 4.81, "band_gap_eV": 0.0, "states_at_fermi_level_per_eV_per_atom": 0.58, "unenhanced_sommerfeld_coefficient_mJ_per_K2_per_mol_of_atoms": 1.36, "density_g_per_cm3": 5.64, "volume_Å3_per_atom": 30.73, "magnetic_order": "antiferromagnetic", "kind_of_order_is_decided_in_this_method": false, "net_moment_μB_per_formula_unit": 0.0, "formation_energy_with_spin_orbit_eV_per_atom": -1.2, "band_gap_with_spin_orbit_eV": 0.0, "states_at_fermi_level_with_spin_orbit_per_eV_per_atom": 0.58, "dimensions_of_bonding": 3, "is_polar": false, "nearest_neighbours_Å": {"Y–Te": 3.04}, "neighbours": {"Y1": "6 Te at 3.04 Å [YTe₆ octahedron, angles 85 to 95°]", "Y2": "3 Te at 3.10 Å and 3 Y at 3.61 Å", "Te": "6 Y (3 at 3.04 and 3 at 3.10 Å)"}, "lowest_mixture_of_other_formulas": [{"formula": "Y2Te", "space_group": "Pnma", "share_of_atoms": 0.6, "formation_energy_eV_per_atom": -1.071, "structure_is_by_analogy": true}, {"formula": "YTe", "space_group": "P6_3/mmc", "share_of_atoms": 0.4, "formation_energy_eV_per_atom": -1.578, "structure_is_by_analogy": true}], "energy_above_that_mixture_meV_per_atom": 67}, "structure": {"cell": {"a": 4.103, "c": 31.622}, "sites": [["Y", "3a", 0, 0, 0], ["Y", "6c", 0, 0, 0.2097], ["Te", "6c", 0, 0, 0.3938]], "relaxed_in": "r²SCAN+rVV10", "before_relaxation": {"source": "a calculated one from the Alexandria database", "space_group": "R-3m", "cell": {"a": 4.111, "c": 31.861}, "sites": [["Y", "3a", 0, 0, 0], ["Y", "6c", 0, 0, 0.2092], ["Te", "6c", 0, 0, 0.394]]}}, "notes_on_the_results": {"notes": ["Through its 6 Te, Y1 shares edges with 12 Y, and corners with 6 Y (Y–Te–Y 179°). Through its 3 Te, Y2 shares edges with 3 Y, and corners with 9 Y (Y–Te–Y 83 to 179°).", "The crystal lies 74 meV per atom above another structure of this formula, one from Alexandria in space group Pnma. That structure has a formation energy of −1.281 eV per atom and 28.3 Å³ per atom, and is listed with 20 atoms in its primitive cell. On its own mesh of k-points, that structure's gap is zero in r²SCAN+rVV10.", "The YTe in the mixture lies 35 meV per atom below a measured form, which is in space group Fm-3m (COD 9008769).", "The magnetic order is undecided, since the lowest states are too close to rank with confidence. DFT often gives a metal weak moments that the real one lacks, so this one's may not be real."]}, "run_times": {"relaxation_and_ground_state": ["The learned potential PET-MAD, first guess at the structure, which DFT may not use (5 atoms): 11 s on 4 vCPUs (Intel Xeon).", "r²SCAN+rVV10 single point, 5 runs (5 atoms): from 8 s (432 k-points, spin-polarised, light settings) to 17 s (392 k-points, spin-polarised, light settings) on 4 vCPUs, summing to 58 s.", "r²SCAN+rVV10 single point, 9 runs (spin-polarised): from 12 s (10 atoms, 196 k-points, light settings) to 52 s (20 atoms, 108 k-points, light settings) on 16 vCPUs, summing to 3.6 min.", "r²SCAN+rVV10 relaxation (5 atoms, 338 k-points, spin-polarised, 5 steps): 8 s on 16 vCPUs (AMD EPYC).", "r²SCAN+rVV10 single point with band energies (10 atoms, 361 k-points, bands at 111 k-points, spin-polarised): 18 s on 16 vCPUs (AMD EPYC).", "r²SCAN+rVV10 single point with density of states (10 atoms, 64 k-points, 512-point k-mesh for the density of states, spin-polarised): 22 s on 16 vCPUs (Intel Xeon).", "r²SCAN+rVV10+SOC single point with density of states (10 atoms, 64 k-points, 512-point k-mesh for the density of states): 95 s on 16 vCPUs (Intel Xeon).", "Together these used 1.7 vCPU-hours."]}}